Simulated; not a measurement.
{"material": "amorphous Sb₂₉Ge₂₆Te₄₀Se₅", "family": "selector and phase-change alloys", "design": {"base": "Te", "second": "Se", "second_percent": 5, "third": "Sb", "third_percent": 29, "fourth": "Ge", "fourth_percent": 26}, "nominal_atomic_percent": {"Ge": 26.0, "Sb": 29.0, "Se": 5.0, "Te": 40.0}, "method": "A learned potential (a NEP) cooled 6 melts of about 100 atoms (starting temperature 1200 K) at 0.7 to 2.1 K/ps, under 0.3 GPa, and another, PET-MAD, annealed them. r²SCAN+rVV10 then relaxed each glass's atoms and volume at 0 K. The melts were cooled under a load, which was chosen to bring six trial glasses near their measured densities. So fast a quench leaves more disorder than a real glass has, and the composition may really crystallise or unmix. The cells were relaxed in r²SCAN+rVV10 at one k-point, without spin, first by VASP and then more tightly by our DFT code, which moved a cell's atoms by up to 0.20 Å. The density, the neighbours, the spectrum and HSE06's levels are our DFT code's, of the cells as it left them. The moduli, the formation energy and any dielectric constant are VASP's, of the cells as VASP had left them. A cell counts as relaxed if no force is over 0.15 eV/Å. A learned potential proposes how the ions follow a strain or a field, and directions in which it slides are pinned. That can leave one cell's modulus a fifth too high. The moduli are Voigt's averages, an upper bound. Neighbours are counted within 0.4 Å of the sum of their covalent radii but not across four-membered rings, and their means are over the atoms. The mean bond length averages each kind of bond's median. The formation energy is from the elements' crystals and molecules, whose runs had their own cutoff and k-meshes, with no correction. The electrons' responses are plain r²SCAN's. The spectrum is our DFT code's, of independent electrons on a 2×2×2 mesh, with the empty bands raised by HSE06's shift. Tauc's line is fitted where α is 100,000 to 400,000 per cm. The index is at 1550 nm, from that spectrum alone. The index leaves out the defects' absorption, below the Tauc gap or under 0.25 eV in r²SCAN. A nearly gapless cell's index can be a fifth from the others'. In plain r²SCAN the mean gap of the cells is 0.44 eV at Γ, but 0.17 eV on the spectrum's mesh, so a gap at Γ can overstate a cell's band gap.", "check_against_measurements": {"summary": "Against measurements on chalcogenide films and glasses, this method's mean error, and its root-mean-square error in a change, were: density 3% low and 4% (32 cases, and 1 with no value); Young's modulus 14% low and 20% (32 cases); index 7% high and 11% (18 cases); dielectric constant κ 4% high and 24% (8 cases, and 2 with no value); Tauc gap 22% low and 29% (27 cases). Over amorphous materials of all sorts, they were 1% high and 2% for 50 bond lengths, and 1% high and 13% for 53 coordination numbers. Between like materials the Tauc gap did no better than predicting no change. There were too few cases to judge dielectric constant κ. No formation energy or thermal conductivity was compared. The check didn't have our DFT code's relaxation, spectra and levels, so the errors with those are untested.", "properties": {"density": {"bar": "met", "least_change_taken_as_resolved": "10%"}, "Young's modulus": {"bar": "missed, with an error in a change of 20%, against a bar of 13% and 44% for predicting no change", "least_change_taken_as_resolved": "22%"}, "refractive index": {"bar": "missed, with an error in a change of 11%, against a bar of 3.5% and 22% for predicting no change", "least_change_taken_as_resolved": "13%"}, "mean bond length": {"bar": "missed, with an error in a change of 2.7% among films, against a bar of 2% and 22% for predicting no change", "least_change_taken_as_resolved": "4%"}, "mean coordination number": {"bar": "missed, with an error in a change of 13% (15% among films), against a bar of 10% and 69% for predicting no change", "least_change_taken_as_resolved": "17%"}}, "failed": {"Tauc gap, between like materials": "an error in a change of 29%, against a bar of 9% and 24% for predicting no change"}}, "density_g_per_cm3": {"mean": 5.701, "standard_error": 0.029, "cells": 6}, "youngs_modulus_gpa": null, "refractive_index": {"mean": 4.997, "standard_error": 0.148, "cells": 6}, "tauc_gap_ev": {"mean": 0.459, "standard_error": 0.069, "cells": 6}, "mean_coordination": {"mean": 2.85, "standard_error": 0.025, "cells": 6}, "mean_bond_length_angstrom": {"mean": 2.751, "standard_error": 0.011, "cells": 6}, "formation_energy_ev_per_atom": {"mean": 0.042, "standard_error": 0.002, "cells": 6}, "reuss_lower_bound_on_youngs_modulus_gpa": null, "neighbours": {"Ge": {"Ge": {"number": 0.731, "median_distance_angstrom": 2.517}, "Sb": {"number": 0.545, "median_distance_angstrom": 2.719}, "Se": {"number": 0.308, "median_distance_angstrom": 2.442}, "Te": {"number": 1.962, "median_distance_angstrom": 2.7}}, "Sb": {"Ge": {"number": 0.489, "median_distance_angstrom": 2.719}, "Sb": {"number": 1.184, "median_distance_angstrom": 2.912}, "Se": {"number": 0.086, "median_distance_angstrom": 2.641}, "Te": {"number": 1.379, "median_distance_angstrom": 2.882}}, "Se": {"Ge": {"number": 1.6, "median_distance_angstrom": 2.442}, "Sb": {"number": 0.5, "median_distance_angstrom": 2.641}}, "Te": {"Ge": {"number": 1.275, "median_distance_angstrom": 2.7}, "Sb": {"number": 1.0, "median_distance_angstrom": 2.882}}}, "spectrum": {"note": "Near and below the gap it includes the defect states that so fast a quench leaves. There one cell's transition can dominate, and so coarse a mesh can exaggerate it. Points that those lowest transitions dominate are left out.", "photon_energy_ev": [1.0, 1.5, 2.0, 2.5, 3.0, 3.5], "epsilon_2": [10.801, 15.781, 19.424, 20.159, 19.221, 16.823]}, "each_cells_hse06_gap_between_levels_at_gamma_ev": [0.602, 0.759, 0.612, 0.578, 0.493, 0.793], "hse06_shift_of_the_spectrum_ev": 0.243, "each_cells_refractive_index": [4.967, 4.888, 5.677, 4.636, 4.764, 5.043], "notes_on_the_results": {"why_null": "Values of youngs_modulus_gpa and reuss_lower_bound_on_youngs_modulus_gpa that aren't known to be sound are left out.", "remarks": ["1 of the 6 melts showed Bragg peaks at first, and ended amorphous only when cooled again, faster.", "Cell 1 gave no response to a field. As VASP had left it, its gap in r²SCAN is under 0.25 eV on the spectrum's finer mesh, which is too narrow for a finite field, and its response is left out.", "Cell 3 gave no response to a field. As VASP had left it, its gap in r²SCAN is under 0.25 eV, which is too narrow for a finite field.", "Cell 4 gave no response to a field. As VASP had left it, its gap in r²SCAN is under 0.25 eV, which is too narrow for a finite field.", "HSE06's highest filled and lowest empty levels at Γ may be a defect's.", "HSE06's shift is how much further apart it puts the six levels on each side of the gap, on average, than r²SCAN does.", "Tauc's line is fitted to the cells' mean r²SCAN spectrum of independent electrons, raised by HSE06's shift, where α is 100,000 to 400,000 cm⁻¹.", "The cells that have a spectrum have a mean density of 5.701 g/cm³.", "These cells' mean spectrum absorbs at the index's wavelength (α is about 70,000 cm⁻¹), so that figure is the real part."]}, "run_times": ["melt and quench on a learned NEP in LAMMPS, and an anneal on PET-MAD-S 1.6, 6 runs (97 to 103 atoms): 900 to 1,346 s each on 4 vCPUs (AMD EPYC).", "r²SCAN+rVV10 relaxation in our DFT code, 6 runs (97 to 103 atoms): 85 to 140 s each on 8 vCPUs (AMD EPYC).", "r²SCAN optical spectrum and HSE06 levels in our DFT code, 6 runs (97 to 103 atoms): 137 to 302 s each on 16 vCPUs (AMD EPYC, Intel Xeon)."]}